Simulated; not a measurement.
{"formula": "Ca4OCl6", "space_group": "P6_3mc", "property": "Seebeck coefficient against doping and temperature", "of": {"carriers": "electrons"}, "method": {"name": "Boltzmann equation at a constant relaxation time, on HSE06's bands with spin–orbit coupling, as our own script fitted them to its levels and r²SCAN's", "program": "The DFT code and BoltzTraP2 26.3.1", "known_error": "In our only tests with gaps over 1 eV in r²SCAN, on three oxides and TiCoSb, whose gaps reach 2.2 eV, it fell short of all 14 measured coefficients, typically by a third."}, "notes": ["BoltzTraP2 interpolated the bands from 71 k-points that symmetry leaves distinct, and misses further points near the edges by about 6 meV.", "Each mass is that of one parabolic band with as many electrons and the same conductivity or Seebeck coefficient.", "The values without an axis are for grains of all orientations side by side.", "While one sign of carrier conducts, the coefficient depends on how the relaxation time changes with energy, and not on its length. The second set of values has scattering in proportion to the density of states, which in doped crystals missed measurements by more, nearly always falling short, and sometimes had the wrong sign.", "The highest power factor is sought among the dopings of 10¹⁷ to 10²¹ per cm³ that give the coefficient the carriers' own sign, and leave the Fermi level within 0.5 eV of the gap.", "Doping only moves the Fermi level in the static crystal's bands, which is crude at 10²¹ per cm³. Phonon drag and polarons are left out, and whether the crystal can be so doped or so heated isn't calculated.", "The remaining notes are on the crystal's structure and ground state.", "The gap of a halide in r²SCAN is typically 25 to 35% too narrow, by our tests."], "caution": "Some of these results are doubtful; see the notes after them.", "values": {"seebeck_coefficient_microvolt_per_K": null}, "structure": {"cell": {"a": 9.055, "c": 6.849}, "sites": [["Ca", "2b", "1/3", "2/3", 0], ["Ca", "6c", 0.1985, 0.8015, 0.4267], ["O", "2b", "1/3", "2/3", 0.3209], ["Cl", "6c", 0.1372, 0.8628, 0.0425], ["Cl", "6c", 0.4635, 0.5365, 0.7178]], "relaxed_in": "r²SCAN", "starting_structure": "a calculated one from the Materials Project"}, "ground_state": {"method": "r²SCAN", "program": "dft", "energy_above_hull_meV_per_atom": 0, "magnetic_order": "none"}, "notes_on_the_results": {"notes": ["The fit to HSE06's levels misses by more than our check allows. The interpolation puts a band edge 72 meV beyond every calculated level, which is more than our check allows. So the figures are only a guide, and aren't counted as this crystal's values.", "The bands are r²SCAN's, corrected by a fit to HSE06's own levels at 51 k-points. Near the edges the fit misses a point that is left out of it by about 80 meV, on average.", "The bands have a gap of 6.70 eV, against a gap of 6.11 eV in r²SCAN with spin–orbit coupling.", "Within 0.3 eV of their bottom, the conduction bands have minima at a point near k = (0.17, 0.15, 0.08) (12 valleys) and at Γ (one valley, 0.07 eV higher). Here k is in the reciprocal axes of the conventional cell. Near the conduction band's bottom the fit misses one of HSE06's own levels by 289 meV, so a valley there may be only the fit's, and the electrons' masses and coefficients may be well off. Valleys with a barrier of under 15 meV between them count as one."]}, "run_times": {"this_property": ["r²SCAN+SOC single point with band energies, 7 runs (22 atoms, 36 k-points): from 22 s (bands at 4 k-points) to 78 s (bands at 39 k-points) on 16 vCPUs, summing to 5.9 min.", "Gaussian-process model of a hybrid's correction to the bands, 5 runs: 1 to 3 s each on 4 vCPUs (AMD EPYC), summing to 10 s.", "HSE06+SOC single point with band energies, 7 runs (22 atoms, 12 k-points, light settings): from 4.2 min (bands at 6 k-points) to 6.9 min (bands at 9 k-points) on 32 vCPUs (Intel Xeon), summing to 36 min.", "BoltzTraP2, band interpolation and Boltzmann transport (22 atoms, 58 bands, 71 irreducible k-points): 21 s on 4 vCPUs (AMD EPYC).", "BoltzTraP2, band interpolation and search for valleys (22 atoms, 58 bands, 71 irreducible k-points): 8 s on 4 vCPUs (AMD EPYC).", "Together these used 21 vCPU-hours."]}}